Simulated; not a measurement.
{"formula": "BaLa2(TeO6)(O2)", "space_group": "P-1", "property": "Bader charges", "method": {"name": "r²SCAN, with Bader's analysis of the density", "program": "our DFT code", "known_error": "In our tests on over 100 crystals, our DFT code's and VASP's mean charges of an element differed by 0.01 e in the median, and by about 0.3 e at most, in perchlorates, where our DFT code's match a calculation with all the electrons."}, "notes": ["Sites are numbered by element in the order of the structure's list, and are given only where an element's atoms differ by 0.05 e or more.", "A Bader charge is not an oxidation state: in a salt it's usually smaller, and in an alloy it also counts how the atoms share the space.", "Our own script averages the atoms' charges, and gives any maximum of the density on a bond between two like atoms of a non-metal or metalloid to those atoms.", "The values leave out spin–orbit coupling.", "The remaining notes are on the crystal's structure and ground state.", "The gap in r²SCAN is typically 20 to 30% too narrow, by our tests."], "structure": {"cell": {"a": 5.724, "b": 5.876, "c": 7.22, "alpha": 74.22, "beta": 79.75, "gamma": 70.42}, "sites": [["Ba", "1a", 0, 0, 0], ["La", "2i", 0.4156, 0.3387, 0.3326], ["Te", "1b", 0, 0, 0.5], ["O", "2i", 0.1122, 0.1874, 0.2605], ["O", "2i", 0.2365, 0.0642, 0.6272], ["O", "2i", 0.2605, 0.7016, 0.4555], ["O", "2i", 0.4066, 0.6195, 0.008]], "relaxed_in": "r²SCAN", "starting_structure": "a calculated one from the Alexandria database"}, "values": {"mean_charges_e": {"Ba": 1.67, "La": 2.2, "Te": 3.4, "O": -1.18}, "charges_of_unlike_sites_e": {"O1": -1.31, "O2": -1.34, "O3": -1.33, "O4": -0.76}, "mean_basin_volumes_Å3": {"Ba": 26.7, "La": 19.8, "Te": 8.4, "O": 16.8}}, "ground_state": {"method": "r²SCAN", "program": "our DFT code", "energy_above_hull_meV_per_atom": 118, "magnetic_order": "none"}, "notes_on_the_results": {"notes": ["The basins leave out 5% of the cell, where the density is under 0.001 electrons per bohr³."]}, "run_times": {"this_property": ["Our DFT code, r²SCAN single point with Bader charges (12 atoms, 196 k-points): 17 s on 16 vCPUs (AMD EPYC)."]}}